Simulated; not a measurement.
{"formula": "CaSb2O6", "space_group": "P-31m", "property": "point defect", "of": {"defect": "interstitial Sb"}, "method": {"name": "HSE06 supercell at one k-point, with the atoms held where r²SCAN left them after a search in PBEsol, and corrected for its size", "program": "VASP 6.6.1, with our DFT code for the band gap and the permittivities, and pydefect 0.10.1 for the correction"}, "notes": ["Charges from +5 to +1 were calculated, in a supercell of 72 atoms whose images lie 10.1 Å apart. There, at one mean-value k-point, away from Γ, VASP relaxed 19 defect structures with PBEsol, and then, with r²SCAN, the best at each charge that the defect held. A relaxation stops, often at its first step in the second functional, once it is predicted to gain under 4 meV more in the first or 8 meV in the second, and that gain is counted. One that runs out of steps may have up to 50 meV left. The size correction (after Kumagai and Oba) uses a static permittivity of 7.1 to 9.8 by axis.", "Only its likeliest places were calculated, so a lower one may have been missed. Only the nearest neighbours are listed, so longer bonds may be left out.", "The remaining notes are on the crystal's structure and ground state.", "The gap in r²SCAN is typically 20 to 30% too narrow, by our tests."], "caution": "Some of these results are doubtful; see the notes after them.", "structure": {"cell": {"a": 5.257, "c": 5.032}, "sites": [["Ca", "1a", 0, 0, 0], ["Sb", "2d", "1/3", "2/3", 0.5], ["O", "6k", 0.3682, 0, 0.2832]], "relaxed_in": "r²SCAN", "starting_structure": "a measured one from the Crystallography Open Database"}, "values": {"host_band_gap_eV": 4.78, "stable_charges": null, "transition_levels": [{"charges": "+5/+3", "above_valence_band_eV": null, "below_conduction_band_eV": null}, {"charges": "+3/+1", "above_valence_band_eV": 2.41, "below_conduction_band_eV": 2.38}, {"charges": "+1/0", "above_valence_band_eV": null, "below_conduction_band_eV": null}]}, "ground_state": {"method": "r²SCAN", "program": "our DFT code", "energy_above_hull_meV_per_atom": 0, "magnetic_order": "none"}, "notes_on_the_results": {"notes": ["VASP then ran HSE06 on five of the defect's structures and on the perfect cell, with the atoms held. Those are the states that were stable in r²SCAN or might become so, and the hybrid hasn't tested any other charge. The valence-band top is the perfect cell's highest level, moved by r²SCAN's step from its k-point to the true top, and the gap of 4.8 eV is HSE06's by our DFT code. These values leave out spin–orbit coupling, which hardly changes the ground state's gap.", "The study in r²SCAN has these doubts. At a charge of +5, but for the move of the valence-band top to HSE06's, holes are bound hardly more deeply than in the perfect crystal, if at all, and may lie on the host. So that charge isn't counted. Whether a charge more positive than +3 is stable isn't known, since that turns on an energy that this method can't give. No charge more negative than +1 was calculated. The defect may rearrange again to take more carriers, so which of those are stable isn't known. The hybrid ran only on its structures, so a level beside a charge of +5 and 0 isn't settled here either.", "As the Fermi level rises through the gap, the defect's charge seems to go from +5 to +3, then +1, then 0. (+5/+3) isn't settled, and came out 1.37 eV above the valence-band top and 3.41 eV below the conduction-band bottom. It takes more than one electron at once (negative U), and there the charge +4 lies 0.16 eV higher. (+3/+1) lies 2.41 eV above the valence-band top and 2.38 eV below the conduction-band bottom. It takes more than one electron at once (negative U), and there the charge +2 lies 0.32 eV higher. (+1/0) is shallow: no supercell had that charge, and a hydrogen-like model with a calculated band mass of 0.41 free-electron masses binds it by roughly 0.072 eV. No negative state was found to be stable in the gap.", "Counting from the valence-band top, the study from r²SCAN's energies, in the same gap, has (+5/+3) at 1.36 eV; (+3/+1) at 2.42 eV; (+1/0) shallow, about 0.072 eV from the conduction-band bottom by a hydrogen-like model. Not all of that study's levels are settled.", "At a charge of +3, it has 6 O at 2.24 Å. At a charge of +1, it has 3 O at 1.99 Å, and one Sb atom has moved 1.9 Å away from it. At a charge of +5, it has 6 O at 2.02 Å.", "No run was made at a charge of 0, so a deeper state there isn't ruled out. No run was made at a negative charge, since the search stops where PBEsol shows no level of the defect's own for more electrons, so such a state isn't ruled out. At a charge of +5 the correction for the cell's size is 6.7 eV. It takes the charge as a point, and hasn't been tested here at so high a charge, so what rests on that state is less sure than usual. No search was made for a distortion that traps its electron on the host's atoms, and one so light is taken to stay free.", "HSE06 often makes so wide a gap too narrow, by a few tenths of an eV or, in the widest, by over 2 eV, so levels may lie further from one edge or both than is given, and one just inside the true gap may be missed."], "on_the_method": {"known_error": "This sort of defect wasn't checked systematically, but donors' levels deeper than 0.1 eV were 0.3 eV from measured ones on average, and anion vacancies' 0.5 eV."}}, "run_times": {"this_property": ["Our DFT code, r²SCAN single point (9 atoms, 96 k-points): 4 s on 4 vCPUs (AMD EPYC).", "Our DFT code, HSE06 single point with band energies (9 atoms, 4×4×4 k-mesh, bands at 2 k-points): 21 s on 16 vCPUs (AMD EPYC).", "Our DFT code, r²SCAN single point with band energies (9 atoms, 150 k-points, bands at 4 k-points): 7 s on 4 vCPUs (AMD EPYC).", "Our DFT code, r²SCAN DFPT Γ-point phonons, permittivity and Born charges with their ground state (9 atoms, 96 k-points, further k-points of its own for the field's response): 13 s on 16 vCPUs (AMD EPYC).", "pydefect, finite-size charge corrections, 30 runs: 2 to 3 s each on 4 vCPUs (AMD EPYC), summing to 71 s.", "Its runs, timed or not, include those on the perfect crystal, and the semilocal search for the defect's structures."]}}